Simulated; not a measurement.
{"formula": "Ba2ZrS4", "space_group": "I4/mmm", "property": "point defect", "of": {"defect": "S vacancy", "site": ["S", "4e", 0, 0, 0.1636]}, "method": {"name": "HSE06 supercell at one k-point, with the atoms held where r²SCAN+rVV10 left them after a search in PBEsol, and corrected for its size", "program": "VASP 6.6.1, with our DFT code for the band gap and the permittivities, and pydefect 0.10.1 for the correction", "known_error": "Seven anion vacancies' levels were 0.5 eV from measured ones on average."}, "notes": ["Charges from +2 to 0 were calculated, in a supercell of 56 atoms whose images lie 9.9 Å apart. There, at one mean-value k-point, away from Γ, VASP relaxed seven defect structures with PBEsol, and then, with r²SCAN+rVV10, the best at each charge that the defect held. A relaxation stops, often at its first step in the second functional, once it is predicted to gain under 4 meV more in the first or 8 meV in the second, and that gain is counted. One that runs out of steps may have up to 50 meV left. The size correction (after Kumagai and Oba) uses a static permittivity of 17 to 47 by axis. Of two sites it is on the one that is lowest at a charge of +2, by 0.76 eV in PBEsol. Its other charges were started only there, and on another site its levels may differ.", "A shallow level's depth isn't the hybrid's own, since the model takes its mass and permittivity from the study in r²SCAN."], "caution": "Some of these results are doubtful; see the notes after them.", "structure": {"cell": {"a": 4.959, "c": 15.761}, "sites": [["Ba", "4e", 0, 0, 0.3582], ["Zr", "2a", 0, 0, 0], ["S", "4c", 0, 0.5, 0], ["S", "4e", 0, 0, 0.1636]], "relaxed_in": "r²SCAN+rVV10", "starting_structure": "a calculated one from the Materials Project"}, "values": {"host_band_gap_eV": 1.36, "stable_charges": [2, 1, 0], "further_charges_may_be_stable": true, "transition_levels": [{"charges": "+2/+1", "above_valence_band_eV": 1.34, "below_conduction_band_eV": 0.01, "kind": "shallow donor"}, {"charges": "+1/0", "above_valence_band_eV": 1.36, "below_conduction_band_eV": 0.0, "kind": "shallow donor"}]}, "ground_state": {"method": "r²SCAN+rVV10", "program": "our DFT code", "energy_above_hull_meV_per_atom": 0, "magnetic_order": "none"}, "notes_on_the_results": {"notes": ["The perfect crystal gains by a distortion that a defect or a carrier set off in another calculation, so it is probably unstable at 0 K, and these numbers are for the undistorted form.", "VASP then ran HSE06 on two of the defect's structures and on the perfect cell, with the atoms held. Those are the states that were stable in r²SCAN or might become so, and the hybrid hasn't tested any other charge. The valence-band top is the perfect cell's highest level, moved by r²SCAN's step from its k-point to the true top, and the gap of 1.4 eV is HSE06's by our DFT code.", "As the Fermi level rises through the gap, the defect's charge goes from +2 to +1, then 0. (+2/+1) is shallow: no deeper state of its electron was found, and a hydrogen-like model with a calculated band mass of 0.29 free-electron masses binds it by roughly 0.014 eV. (+1/0) is shallow: no deeper state of its electron was found, and a hydrogen-like model with a calculated band mass of 0.29 free-electron masses binds it by under 0.01 eV. No negative state was found to be stable in the gap.", "Counting from the valence-band top, the study from r²SCAN+rVV10's energies, in the same gap, has (+2/+1) shallow, about 0.014 eV from the conduction-band bottom by a hydrogen-like model; (+1/0) shallow, under 0.01 eV from the conduction-band bottom by a hydrogen-like model.", "At a charge of +2, its nearest Zr (at first 2.58 Å away) moves about 0.35 Å outwards, and its nearest Ba (at first 3.07 Å away) moves about 0.15 Å outwards.", "No run was made at a negative charge, since the search stops where PBEsol shows no level of the defect's own for more electrons, so such a state isn't ruled out.", "The remaining notes are on the crystal's structure and ground state.", "At its size, the gap in r²SCAN+rVV10 is typically 20 to 40% too narrow, by our tests, and can be under half the real one."]}, "run_times": {"this_property": ["Our DFT code, r²SCAN single point, 2 runs (7 atoms): 6 s (75 k-points) and 11 s (243 k-points) on 4 vCPUs (AMD EPYC).", "Our DFT code, r²SCAN single point with band energies, 3 runs (7 atoms, 147 k-points): from 7 s (bands at 4 k-points) to 12 s (bands at 66 k-points) on 4 vCPUs (AMD EPYC), summing to 28 s.", "Our DFT code, HSE06 single point with band energies (7 atoms, 72 k-points, bands at 1 k-point): 32 s on 16 vCPUs (AMD EPYC).", "Our DFT code, r²SCAN DFPT Γ-point phonons, permittivity and Born charges with their ground state (7 atoms, 147 k-points, 1,176-point k-mesh for the density and further k-points of its own for the field's response): 52 s on 16 vCPUs (AMD EPYC).", "Our DFT code, r²SCAN DFPT Γ-point phonons with their ground state (7 atoms, 512 k-points): 44 s on 16 vCPUs (AMD EPYC).", "pydefect, finite-size charge corrections, 9 runs: 2 to 3 s each on 4 vCPUs, summing to 22 s.", "Its runs, timed or not, include those on the perfect crystal, and the semilocal search for the defect's structures."]}}